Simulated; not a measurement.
{"formula": "BaNbO2N", "space_group": "P4mm", "property": "Seebeck coefficient against doping and temperature", "of": {"carriers": "holes"}, "method": {"name": "Boltzmann equation at a constant relaxation time, on HSE06's bands with spin–orbit coupling", "program": "The DFT code and BoltzTraP2 26.3.1", "known_error": "In our only tests with gaps over 1 eV in r²SCAN, on three oxides and TiCoSb, whose gaps reach 2.2 eV, it fell short of all 14 measured coefficients, typically by a third. Our tests had bands that were fitted to HSE06's levels at fewer k-points."}, "notes": ["Each mass is that of one parabolic band with as many holes and the same conductivity or Seebeck coefficient.", "The values without an axis are for grains of all orientations side by side.", "While one sign of carrier conducts, the coefficient depends on how the relaxation time changes with energy, and not on its length. The second set of values has scattering in proportion to the density of states, which in doped crystals missed measurements by more, nearly always falling short, and sometimes had the wrong sign.", "Doping only moves the Fermi level in the static crystal's bands, which is crude at 10²¹ per cm³. Phonon drag and polarons are left out, and whether the crystal can be so doped or so heated isn't calculated.", "The remaining notes are on the crystal's structure and ground state.", "The gap in r²SCAN is typically 20 to 30% too narrow, by our tests."], "caution": "Some of these results are doubtful; see the notes after them.", "values": {"net_doping_per_cm3": [1e+18, 1e+19, 1e+20, 1e+21], "seebeck_coefficient_microvolt_per_K": {"300 K": [711, 514, 331, 187], "600 K": [843, 644, 447, 255], "900 K": [879, 681, 483, 285]}, "seebeck_coefficient_with_scattering_by_density_of_states_microvolt_per_K": {"300 K": [545, 348, 166, 90], "600 K": [730, 532, 340, 190], "900 K": [825, 627, 431, 251]}, "seebeck_coefficient_by_axis_microvolt_per_K": {"a": {"300 K": [666, 469, 285, 143], "600 K": [805, 607, 410, 226], "900 K": [860, 662, 464, 270]}, "c": {"300 K": [863, 665, 467, 250], "600 K": [886, 688, 488, 282], "900 K": [896, 698, 499, 297]}}, "conductivity_over_relaxation_time_1e18_per_ohm_m_s": {"300 K": [0.018, 0.17, 1.7, 17], "600 K": [0.018, 0.18, 1.8, 18], "900 K": [0.018, 0.18, 1.8, 18]}, "conductivity_over_relaxation_time_by_axis_1e18_per_ohm_m_s": {"a": {"300 K": [0.02, 0.2, 1.9, 15], "600 K": [0.014, 0.14, 1.4, 13], "900 K": [0.012, 0.12, 1.2, 12]}, "c": {"300 K": [0.012, 0.12, 1.3, 20], "600 K": [0.025, 0.25, 2.5, 28], "900 K": [0.028, 0.28, 2.8, 29]}}, "fermi_level_below_the_valence_band_top_eV": {"300 K": [-0.12, -0.06, 0.0, 0.08], "600 K": [-0.34, -0.22, -0.1, 0.03], "900 K": [-0.57, -0.39, -0.21, -0.02]}, "conductivity_mass_in_electron_masses": {"300 K": [1.6, 1.6, 1.7, 1.7], "600 K": [1.6, 1.6, 1.6, 1.6], "900 K": [1.6, 1.6, 1.6, 1.6]}, "seebeck_mass_in_electron_masses": {"300 K": [5.4, 5.4, 6.1, 8.6], "600 K": [7.5, 7.5, 7.5, 7.6], "900 K": [6.6, 6.6, 6.6, 6.5]}, "highest_power_factor_over_relaxation_time_1e10_W_per_m_K2_s": {"300 K": 58, "600 K": 120, "900 K": 140}, "doping_at_that_power_factor_per_cm3": {"300 K": 1e+21, "600 K": 1e+21, "900 K": 1e+21}, "seebeck_coefficient_at_that_power_factor_microvolt_per_K": {"300 K": 187, "600 K": 255, "900 K": 285}, "gap_of_these_bands_eV": 2.67}, "structure": {"cell": {"a": 4.051, "c": 4.468}, "sites": [["Ba", "1a", 0, 0, 0], ["Nb", "1b", 0.5, 0.5, 0.4876], ["O", "2c", 0.5, 0, 0.5597], ["N", "1b", 0.5, 0.5, 0.0855]], "relaxed_in": "r²SCAN", "starting_structure": "a calculated one from the Open Quantum Materials Database"}, "ground_state": {"method": "r²SCAN", "program": "dft", "energy_above_hull_meV_per_atom": 25, "magnetic_order": "none"}, "notes_on_the_results": {"notes": ["HSE06's levels were calculated at every k-point. A rough fit to them, from r²SCAN's bands, served only to choose the first of those k-points.", "The bands have a gap of 2.67 eV, against a gap of 1.81 eV in r²SCAN with spin–orbit coupling.", "Within 0.3 eV of their top, the valence bands have maxima at M (one valley), at A (one valley, 0.07 eV lower), at a point near k = (0.36, 0.23, 0) (one valley, in one spin–orbit branch, 0.09 eV lower), at a point near k = (0.35, 0.24, 0) (one valley, in one spin–orbit branch, 0.13 eV lower) and further off at other points. Here k is in the reciprocal axes of the conventional cell. Valleys with a barrier of under 15 meV between them count as one. Where the coupling parts the spins, a valley that is named for a point may lie beside it. Where two bands cross, the interpolation can make the crossing look like a valley.", "The sums count the calculated bands' states within 1.2 eV of the band edges, with BoltzTraP2's limit on the Fermi function's argument (fd._FD_XMAX) set to 60. For the second set, our script finds the mean squared velocity at each energy in bins of 0.005 meV, on up to eight randomly shifted k-meshes.", "BoltzTraP2 interpolated the bands from 439 k-points that symmetry leaves distinct, and misses further points near the edges by about 1 meV. As a check, the sums were repeated with those further points in the interpolation, with other random shifts. That changes the given tables of Seebeck coefficients and conductivities by 1% or less, with a coefficient's size taken as at least 86 μV/K and at most 500.", "The highest power factor is sought among the dopings of 10¹⁷ to 10²¹ per cm³ that give the coefficient the carriers' own sign, and leave the Fermi level within 0.5 eV of the gap. At 300, 600 and 900 K it is still rising at one of those limits.", "The remaining notes are on the crystal's structure and ground state.", "The crystal lies 25 meV per atom above another structure of this formula, one from our own calculations in space group Pmc2_1."]}, "run_times": {"this_property": ["r²SCAN+SOC single point with band energies, 4 runs (5 atoms, 128 k-points): from 11 s (bands at 16 k-points) to 22 s (bands at 60 k-points) on 4 vCPUs (Intel Xeon), summing to 59 s.", "r²SCAN+SOC single point with band energies, 2 runs (5 atoms, 128 k-points): 22 s (bands at 245 k-points) and 25 s (bands at 214 k-points) on 16 vCPUs (Intel Xeon).", "Gaussian-process model of a hybrid's correction to the bands, 4 runs: 2 to 4 s each on 4 vCPUs (AMD EPYC), summing to 11 s.", "HSE06+SOC single point with band energies, 3 runs (5 atoms, 5×5×5 k-mesh, light settings): from 29 s (bands at 20 k-points) to 63 s (bands at 28 k-points) on 16 vCPUs, summing to 2.1 min.", "HSE06+SOC single point with band energies, 4 runs (5 atoms, 5×5×5 k-mesh, light settings): from 1.8 min (bands at 19 k-points) to 6.0 min (bands at 236 k-points) on 16 vCPUs (Intel Xeon), summing to 15 min.", "BoltzTraP2, band interpolation and Boltzmann transport, 2 runs (5 atoms, 10 bands): 28 s (439 irreducible k-points) and 28 s (479 irreducible k-points) on 4 vCPUs (AMD EPYC).", "BoltzTraP2, band interpolation and search for valleys (5 atoms, 10 bands, 439 irreducible k-points): 7 s on 4 vCPUs (AMD EPYC).", "Together these used 4.9 vCPU-hours."]}}